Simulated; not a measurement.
{"formula": "Rb2UO4", "space_group": "I4/mmm", "property": "orbital make-up of the electronic states", "method": {"name": "r²SCAN, with Löwdin's projections of the states", "program": "our DFT code", "known_error": "In our tests on 61 crystals, our DFT code and VASP agreed within 0.05 eV on a centre and 1 point on a share nine times in ten, but another choice of orbitals often changes a share by 10 to 60% of itself, and typically moves a centre by 0.1 eV, or by 0.3 for an early metal's d and 0.7 for a metal's p."}, "notes": ["Our DFT code projects the states on free atoms' orbitals, made orthogonal by Löwdin's method, and our own script averages over energy, so counts and shares are approximate.", "A shell's centre is the mean energy of the middle 80% of its filled states, over all its element's atoms, and its marks are the means around their 10% and 90% points. Its count includes its share of the bonds, so a formally empty shell has one too.", "What a shell has below the lowest energy that is counted, as in the 2s bands of N, O and F, is left out, so its count can be short.", "Energies are from the valence-band top, and states are counted down to −12 eV, or −17 for Rb 4p. A shell may have gaps between its marks, so its centre is a mean and needn't be a level. Weight in a distant band can pull a mark far out, and the centre too.", "In reality the 5f states of U are much changed by spin–orbit coupling and by correlation, which are left out, so their figures are only a rough guide.", "The shares of the highest filled and the lowest empty state are means over any states that are degenerate with them. Those within 0.3 eV can differ, since a flatter band nearby can outweigh that state.", "The rest of the states lies in shells that aren't named, such as most elements' outer s, or in no orbital, as between the atoms. Most metals' empty p shells aren't projected on, so their neighbours' counts and shares take in part of that weight.", "The d shell of U is wide enough to take in part of the neighbours' states, so its weight in the filled states can be too high.", "These states are calculated without spin–orbit coupling, which would split Rb 4p.", "The remaining notes are on the crystal's structure and ground state.", "Where empty 5f levels set the gap, that in r²SCAN can be far narrower than a hybrid functional's, and we haven't tested it against measurement.", "With spin–orbit coupling a gap in r²SCAN is usually too narrow, so it needn't be nearer the real one than the gap without."], "caution": "The crystal's structure or ground state is in some doubt; see the notes after the results.", "structure": {"cell": {"a": 4.363, "c": 13.939}, "sites": [["Rb", "4e", 0, 0, 0.3468], ["U", "2a", 0, 0, 0], ["O", "4c", 0, 0.5, 0], ["O", "4e", 0, 0, 0.1384]], "relaxed_in": "r²SCAN", "starting_structure": "a calculated one from the Materials Project"}, "values": {"filled_shells": {"Rb 4p": {"electrons_per_atom": 5.9, "centre_eV": -9.71, "lower_mark_eV": -9.9, "upper_mark_eV": -9.6}, "U 6d": {"electrons_per_atom": 1.8, "centre_eV": -3.15, "lower_mark_eV": -5.2, "upper_mark_eV": -2.3}, "U 5f": {"electrons_per_atom": 2.5, "centre_eV": -1.92, "lower_mark_eV": -2.8, "upper_mark_eV": -0.6}, "O 2p": {"electrons_per_atom": 4.7, "centre_eV": -2.1, "lower_mark_eV": -3.5, "upper_mark_eV": -0.6}}, "shares_within_0.3_eV_of_the_valence_band_top_percent": {"O 2p": 79, "U 5f": 11, "the rest": 10}, "shares_within_0.3_eV_of_the_conduction_band_bottom_percent": {"U 5f": 99, "the rest": 1}, "shares_of_the_highest_filled_state_percent": {"O 2p": 77, "U 5f": 12, "the rest": 11}, "shares_of_the_lowest_empty_state_percent": {"U 5f": 99, "the rest": 1}}, "ground_state": {"method": "r²SCAN", "program": "our DFT code", "energy_above_hull_meV_per_atom": 0, "magnetic_order": "none"}, "notes_on_the_results": {"notes": ["The highest energy at which Rb 4p holds most of the states is −9.50 eV, and the next band begins 5.30 eV above that.", "The remaining notes are on the crystal's structure and ground state.", "Learned potentials relaxed some other structures of this formula and put them higher, and DFT didn't calculate them, so one may still be lower."]}, "run_times": {"this_property": ["Our DFT code, r²SCAN single point with density of states (7 atoms, 6×6×6 k-mesh, 13×13×13 k-mesh for the density of states): 10 s on 16 vCPUs (AMD EPYC)."]}}